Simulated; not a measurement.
{"material": "amorphous SiO₂/largely crystalline HfO₂ with an oxide layer of 50% La and 50% Tm", "family": "dipole layers between amorphous silica and largely crystalline hafnia", "design": {"dopant": "La", "codopant": "Tm", "share": 50}, "added_cations_1e14_per_cm2": {"La": 3.63, "Tm": 3.63}, "method": "Learned potentials made this structure. NEP89 quenched the two films, and PET-MAD relaxed them, and then, with every mass set to 25 u, melted the middle of the stack at 5000 K, held it at 3200 K for 4.5 ps, cooled it to 1400 K in 9 ps and then to 100 K, and relaxed it. r²SCAN in our DFT code at 500 eV (PAW, Γ point, dipole correction) then relaxed it for up to 12 steps, towards 0.12 eV/Å. Atoms tagged 0 stayed where the potentials put them, and those tagged 2 moved as one body. The undoped stacks' and crystalline oxides' values were calculated beforehand in our DFT code, with the same PAW files. A threshold shift is the vacuum step of a blank, which is the same stack with a layer of HfO₂, less this stack's. The learned potential is poor for open 4f shells, so it melted Lu in place of Tm, and only the DFT relaxation tells the two apart. There Tm is trivalent, with its 4f electrons held in the core, so their levels are left out of the gap.", "check_against_measurements": "This method missed its check: for six elements, differences between mean shifts were 0.32 V off, where 0.25 was allowed and predicting no change gives 0.44. That supports a large change's direction, and not its size. The other quantities are unchecked. No measured shift was compared for Tm.", "limits": "There is no silicon channel, gate metal or fixed charge, and the layer was put at the interface by hand. The potentials have no explicit long-range electrostatics. PET-MAD's energies favour large dipoles more than r²SCAN's do, so it probably exaggerates differences between layers. The slab's free faces can set its gap. The melt's height is fixed by an assumed volume for each oxide, which the added thickness mostly repeats.", "note": "This is one small glass. Its step scatters from glass to glass by 0.6 to 1.2 V, depending on the layer, so only the mean of many is a prediction. A state's shares are as our DFT code divides it among the atoms, and another division would give other shares.", "caution": "Some of these results are doubtful; see the notes after them.", "zero_of_the_shifts": "The blank only adds HfO₂ to HfO₂, which should shift nothing, yet its vacuum step lies 0.26 ± 0.05 V from that of the stack with no layer, for an unknown cause. So the zero of these shifts is unsure by about that much, and those from the blank were mostly more negative than the measured ones.", "threshold_shift_of_all_cells_V": {"mean": -0.441, "standard_error": 0.075, "cells": 128, "mean_from_the_stack_with_no_layer": -0.177}, "r2SCAN": {"vacuum_step_hafnia_less_silica_eV": -3.011, "slab_gap_eV": 3.268, "highest_filled_state_shares": {"Si": 0.03, "O": 0.95, "Hf": 0.0, "Tm": 0.02, "La": 0.0}, "lowest_empty_state_shares": {"Si": 0.0, "O": 0.39, "Hf": 0.61, "Tm": 0.0, "La": 0.0}, "threshold_shift_V": 1.618, "largest_force_left_eV_per_angstrom": 0.089, "dopants": {"La": {"effective_coordination_number": 5.46, "oxygen_bond_angstrom": 2.418, "share_of_its_oxygens_on_Si": 0.35, "share_of_its_oxygens_on_Hf": 0.7}, "Tm": {"effective_coordination_number": 4.5, "oxygen_bond_angstrom": 2.172, "share_of_its_oxygens_on_Si": 0.55, "share_of_its_oxygens_on_Hf": 0.5}}, "Si_O_Si_bridges": 40, "oxygens_on_one_Si": 16, "O_O_bonds": 0}, "structure_from_the_learned_potentials": {"cell_angstrom": [10.5, 10.5, 29.0], "elements": "Si O O O O O O O O O Si Si O Si O O O O O Si O O Si Si Si O O Si O O O O O Si Si Si Si O O O Si O Si O O Si O Si O O O O O O O Si Si O O Si O Si Si O O Si O O O O O Si Hf Hf O Hf Hf O O O Hf O Hf O O O O O O O O O O O Hf Hf O O O O O O O O O O O Hf O O O Hf O Hf Hf O Hf O O Hf O Hf Hf O O Hf O O Hf O O Hf Hf O Hf O O O Hf O Hf O O Hf Tm O La O La La La O O O O Tm Tm O Tm O O O O O", "tags": "01001000000011111010000110011010001111010101011010101011001001100001111011121212221222222221112211222112122112121211121212221112211121211112122111111111111111111111", "positions_angstrom": [[1.001, 0.464, 6.102], [0.677, 9.246, 9.896], [0.733, 9.462, 5.475], [10.414, 1.648, 5.76], [1.753, 2.5, 11.072], [9.079, 9.995, 8.439], [3.467, 5.588, 7.314], [7.79, 6.24, 5.114], [2.524, 7.428, 5.489], [0.857, 7.606, 7.427], [3.625, 1.691, 6.565], [9.263, 5.832, 5.696], [9.922, 1.893, 12.399], [6.084, 9.603, 11.24], [10.401, 3.872, 16.509], [9.904, 3.98, 10.908], [5.254, 5.748, 12.004], [1.061, 4.887, 7.663], [5.771, 8.164, 11.936], [0.24, 6.236, 8.056], [2.949, 3.075, 7.052], [9.174, 3.035, 7.793], [0.988, 7.881, 5.824], [8.396, 4.764, 11.094], [3.28, 2.918, 10.603], [4.939, 6.402, 5.166], [7.831, 2.153, 5.736], [3.32, 3.636, 13.524], [0.276, 6.581, 9.628], [4.55, 7.909, 7.246], [6.417, 0.306, 12.227], [6.599, 3.22, 7.793], [0.977, 0.293, 7.708], [2.572, 4.368, 7.926], [0.128, 2.467, 11.032], [0.045, 10.451, 9.011], [0.093, 8.25, 13.415], [7.441, 9.256, 10.352], [10.41, 6.859, 5.104], [4.947, 6.896, 14.598], [3.802, 6.824, 6.281], [10.365, 1.324, 9.884], [9.294, 2.764, 6.17], [7.921, 4.8, 9.529], [5.089, 1.95, 5.898], [6.197, 6.747, 11.155], [2.974, 4.09, 9.487], [7.906, 3.385, 8.77], [3.935, 3.186, 12.072], [3.947, 0.714, 7.799], [8.855, 9.306, 18.021], [9.305, 6.053, 7.321], [2.408, 2.495, 14.354], [6.349, 5.993, 7.276], [4.404, 1.94, 9.926], [8.982, 3.082, 16.521], [7.565, 9.588, 8.77], [6.233, 4.165, 5.339], [2.415, 7.488, 11.078], [6.339, 5.727, 5.669], [6.504, 0.295, 8.544], [4.948, 0.624, 9.082], [0.916, 7.767, 10.606], [2.498, 0.951, 5.654], [7.126, 8.416, 7.75], [6.422, 2.822, 6.206], [9.533, 4.225, 5.444], [2.592, 5.034, 13.349], [5.816, 7.004, 9.582], [1.865, 1.197, 17.494], [4.84, 9.935, 10.204], [5.906, 7.376, 7.981], [3.541, 10.497, 18.036], [8.689, 2.774, 19.785], [4.695, 1.238, 16.866], [8.802, 7.023, 23.467], [3.595, 5.572, 18.485], [1.798, 8.277, 21.883], [3.721, 6.962, 19.994], [1.802, 0.303, 22.078], [3.551, 9.689, 22.367], [5.301, 8.277, 21.885], [7.038, 5.503, 18.353], [0.054, 5.873, 23.891], [3.551, 3.066, 23.838], [8.801, 5.551, 22.081], [0.051, 8.313, 23.84], [5.3, 3.027, 21.882], [7.047, 3.065, 23.837], [7.051, 8.316, 23.842], [3.552, 0.626, 23.891], [0.12, 9.867, 13.326], [5.38, 6.773, 18.046], [2.399, 4.091, 17.701], [3.552, 4.438, 22.367], [0.051, 9.688, 22.369], [9.314, 1.44, 16.734], [7.931, 3.183, 15.327], [0.052, 3.065, 23.836], [7.05, 0.626, 23.896], [1.802, 3.028, 21.882], [7.08, 9.42, 20.262], [10.339, 4.137, 19.914], [3.552, 5.876, 23.894], [5.289, 4.204, 18.146], [8.8, 8.278, 21.885], [5.303, 0.302, 22.077], [0.083, 10.48, 17.919], [3.647, 4.2, 20.216], [5.3, 5.552, 22.078], [7.354, 6.025, 16.403], [7.051, 9.688, 22.371], [1.527, 6.243, 19.074], [1.803, 7.023, 23.465], [5.372, 8.168, 19.772], [7.081, 4.203, 20.211], [5.04, 7.885, 16.266], [8.8, 0.301, 22.082], [1.781, 9.159, 18.153], [5.302, 1.773, 23.465], [9.009, 6.477, 18.557], [8.801, 1.774, 23.467], [5.301, 7.023, 23.467], [7.05, 5.876, 23.891], [3.914, 1.552, 19.386], [1.77, 8.116, 16.092], [6.978, 1.737, 19.279], [0.052, 0.626, 23.892], [1.802, 1.775, 23.465], [7.003, 6.921, 19.882], [0.053, 9.051, 20.141], [1.952, 8.06, 19.854], [7.05, 4.439, 22.366], [10.115, 1.393, 19.38], [0.052, 4.439, 22.366], [3.499, 9.48, 20.152], [8.384, 3.763, 17.956], [3.149, 6.796, 16.876], [8.638, 8.22, 19.767], [1.804, 5.553, 22.075], [0.106, 5.325, 17.974], [3.547, 8.316, 23.837], [8.8, 3.027, 21.883], [5.331, 2.915, 19.75], [3.464, 6.813, 12.784], [3.533, 9.275, 16.15], [6.902, 0.385, 17.192], [7.776, 6.283, 11.477], [6.518, 5.05, 14.196], [0.397, 1.123, 14.481], [1.781, 2.657, 19.533], [6.821, 8.874, 16.056], [7.652, 3.911, 12.287], [0.359, 9.697, 16.073], [5.266, 9.395, 18.172], [3.421, 2.797, 16.263], [7.788, 1.829, 11.908], [7.783, 2.294, 9.961], [8.714, 7.722, 16.234], [1.606, 7.842, 14.102], [10.468, 7.648, 11.925], [9.385, 7.679, 14.31], [0.286, 6.848, 16.687], [4.565, 3.754, 14.644]]}, "structure_after_r2SCAN": {"cell_angstrom": [10.5, 10.5, 29.0], "elements": "Si O O O O O O O O O Si Si O Si O O O O O Si O O Si Si Si O O Si O O O O O Si Si Si Si O O O Si O Si O O Si O Si O O O O O O O Si Si O O Si O Si Si O O Si O O O O O Si Hf Hf O Hf Hf O O O Hf O Hf O O O O O O O O O O O Hf Hf O O O O O O O O O O O Hf O O O Hf O Hf Hf O Hf O O Hf O Hf Hf O O Hf O O Hf O O Hf Hf O Hf O O O Hf O Hf O O Hf Tm O La O La La La O O O O Tm Tm O Tm O O O O O", "tags": "01001000000011111010000110011010001111010101011010101011001001100001111011121212221222222221112211222112122112121211121212221112211121211112122111111111111111111111", "positions_angstrom": [[1.001, 0.464, 6.102], [0.696, 9.276, 9.854], [0.733, 9.462, 5.475], [10.414, 1.648, 5.76], [1.772, 2.51, 11.071], [9.079, 9.995, 8.439], [3.467, 5.588, 7.314], [7.79, 6.24, 5.114], [2.524, 7.428, 5.489], [0.857, 7.606, 7.427], [3.625, 1.691, 6.565], [9.263, 5.832, 5.696], [9.926, 2.007, 12.338], [6.094, 9.63, 11.242], [10.378, 4.088, 16.147], [9.963, 4.054, 10.824], [5.327, 5.757, 11.939], [1.061, 4.887, 7.663], [5.782, 8.171, 11.912], [0.24, 6.236, 8.056], [2.949, 3.075, 7.052], [9.174, 3.035, 7.793], [0.988, 7.881, 5.824], [8.466, 4.833, 11.026], [3.294, 2.932, 10.568], [4.939, 6.402, 5.166], [7.831, 2.153, 5.736], [3.395, 3.799, 13.416], [0.266, 6.579, 9.615], [4.55, 7.909, 7.246], [6.422, 0.308, 12.263], [6.599, 3.22, 7.793], [0.977, 0.293, 7.708], [2.572, 4.368, 7.926], [0.142, 2.527, 10.951], [0.04, 10.469, 8.992], [0.218, 8.403, 13.222], [7.444, 9.272, 10.358], [10.41, 6.859, 5.104], [4.979, 7.031, 14.45], [3.802, 6.824, 6.281], [10.376, 1.354, 9.85], [9.294, 2.764, 6.17], [7.924, 4.822, 9.494], [5.089, 1.95, 5.898], [6.259, 6.778, 11.108], [2.972, 4.107, 9.482], [7.906, 3.385, 8.77], [3.986, 3.247, 12.006], [3.947, 0.714, 7.799], [8.92, 9.476, 17.764], [9.305, 6.053, 7.321], [2.512, 2.677, 14.279], [6.349, 5.993, 7.276], [4.409, 1.946, 9.908], [9.014, 3.23, 16.257], [7.565, 9.588, 8.77], [6.233, 4.165, 5.339], [2.479, 7.547, 10.908], [6.339, 5.727, 5.669], [6.504, 0.295, 8.544], [4.951, 0.626, 9.072], [0.961, 7.792, 10.498], [2.498, 0.951, 5.654], [7.126, 8.416, 7.75], [6.422, 2.822, 6.206], [9.533, 4.225, 5.444], [2.654, 5.181, 13.219], [5.815, 7.024, 9.571], [1.923, 1.384, 17.259], [4.846, 9.957, 10.22], [5.906, 7.376, 7.981], [3.601, 10.653, 17.754], [8.741, 2.931, 19.516], [4.764, 1.384, 16.594], [8.85, 7.176, 23.197], [3.611, 5.771, 18.285], [1.846, 8.43, 21.612], [3.77, 7.16, 19.76], [1.849, 0.456, 21.807], [3.599, 9.843, 22.096], [5.348, 8.431, 21.614], [7.111, 5.673, 18.105], [0.102, 6.026, 23.62], [3.599, 3.22, 23.567], [8.849, 5.704, 21.811], [0.099, 8.466, 23.569], [5.347, 3.18, 21.611], [7.095, 3.218, 23.567], [7.098, 8.469, 23.572], [3.6, 0.78, 23.621], [0.372, 9.996, 13.03], [5.44, 6.923, 17.823], [2.29, 4.345, 17.514], [3.599, 4.591, 22.096], [0.099, 9.841, 22.099], [9.416, 1.61, 16.493], [7.844, 3.19, 15.172], [0.1, 3.218, 23.565], [7.098, 0.779, 23.626], [1.849, 3.181, 21.611], [7.137, 9.579, 20.005], [10.383, 4.298, 19.67], [3.6, 6.029, 23.623], [5.268, 4.343, 17.844], [8.848, 8.431, 21.614], [5.351, 0.455, 21.807], [0.132, 10.674, 17.645], [3.699, 4.37, 19.968], [5.348, 5.705, 21.808], [7.445, 6.18, 16.18], [7.098, 9.841, 22.101], [1.554, 6.455, 18.865], [1.85, 7.176, 23.194], [5.441, 8.339, 19.502], [7.116, 4.37, 19.94], [5.091, 8.064, 16.056], [8.848, 0.454, 21.812], [1.82, 9.354, 17.902], [5.35, 1.926, 23.194], [9.075, 6.641, 18.315], [8.849, 1.927, 23.196], [5.348, 7.176, 23.197], [7.097, 6.03, 23.621], [3.96, 1.754, 19.075], [1.82, 8.282, 15.872], [7.022, 1.92, 18.98], [0.1, 0.779, 23.621], [1.85, 1.928, 23.194], [7.066, 7.091, 19.632], [0.102, 9.236, 19.91], [1.994, 8.257, 19.588], [7.097, 4.592, 22.096], [10.166, 1.568, 19.133], [0.1, 4.592, 22.095], [3.552, 9.669, 19.888], [8.453, 3.917, 17.704], [3.198, 7.0, 16.701], [8.704, 8.385, 19.497], [1.852, 5.706, 21.804], [0.207, 5.463, 17.688], [3.595, 8.47, 23.566], [8.848, 3.18, 21.612], [5.382, 3.082, 19.465], [3.541, 6.956, 12.624], [3.577, 9.451, 15.909], [6.954, 0.6, 16.815], [7.846, 6.354, 11.419], [6.592, 5.176, 14.044], [0.593, 1.252, 14.234], [1.813, 2.803, 19.293], [6.872, 9.048, 15.808], [7.745, 3.999, 12.241], [0.412, 9.855, 15.824], [5.328, 9.564, 17.912], [3.531, 3.03, 16.164], [7.782, 1.884, 11.933], [7.781, 2.321, 9.981], [8.784, 7.908, 16.037], [1.715, 7.951, 13.913], [10.536, 7.65, 11.825], [9.481, 7.95, 14.142], [0.35, 7.009, 16.461], [4.642, 3.936, 14.52]]}, "notes_on_the_results": {"known_limit": "Where our DFT code holds a lanthanide's 4f shell in the core, it uses pslibrary's PAW files with an added f projector. That projector was set by agreement with VASP, so a repeat in VASP isn't wholly independent. "}, "run_times": ["melt and quench of 2 cells with the learned potential PET-MAD, 64 runs (164 atoms): 2,121 to 5,505 s each on 4 vCPUs (AMD EPYC, Intel Xeon).", "r²SCAN relaxation in our DFT code, 128 runs (164 atoms): 119 to 1,366 s each on 16 vCPUs (AMD EPYC, Intel Xeon).", "HSE06 single point in our DFT code, 4 runs (164 atoms): 464 to 1,400 s each on 16 vCPUs (AMD EPYC, Intel Xeon)."]}